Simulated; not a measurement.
{"formula": "AgCu3O2", "space_group": "R-3m", "property": "point defect", "of": {"defect": "Cu vacancy"}, "method": {"name": "HSE06 supercell at one k-point, with the atoms held where r²SCAN left them after a search in PBEsol, and corrected for its size", "program": "VASP 6.6.1, with our DFT code for the band gap and the permittivities, and pydefect 0.10.1 for the correction"}, "notes": ["Charges from +1 to −1 were calculated, in a supercell of 54 atoms whose images lie 9.8 Å apart. There, at one mean-value k-point, away from Γ, VASP relaxed six defect structures with PBEsol, and then, with r²SCAN, the best at each charge that the defect held. A relaxation stops, often at its first step in the second functional, once it is predicted to gain under 4 meV more in the first or 8 meV in the second, and that gain is counted. One that runs out of steps may have up to 50 meV left. The size correction (after Kumagai and Oba) uses a static permittivity of 7.6 to 10.5 by axis.", "The remaining notes are on the crystal's structure and ground state.", "r²SCAN binds monovalent Cu in oxides too weakly against divalent Cu and the metal, by about 0.1 eV for each Cu atom in our test against measurement. So it makes Cu₂O unstable against CuO and Cu, though the real one is stable.", "r²SCAN puts Cu's and Ag's filled d levels too high, so such a compound's gap is typically 0.8 to 1.5 eV too narrow, and can close."], "caution": "Some of these results are doubtful; see the notes after them.", "structure": {"cell": {"a": 5.671, "c": 9.123}, "sites": [["Ag", "3a", 0, 0, 0], ["Cu", "9e", 0.5, 0, 0], ["O", "6c", 0, 0, 0.2457]], "relaxed_in": "r²SCAN", "starting_structure": "a calculated one from the Open Quantum Materials Database"}, "values": {"host_band_gap_eV": 1.95, "stable_charges": [0, -1], "transition_levels": [{"charges": "0/-1", "above_valence_band_eV": null, "below_conduction_band_eV": null}]}, "ground_state": {"method": "r²SCAN", "program": "our DFT code", "energy_above_hull_meV_per_atom": 77, "magnetic_order": "none"}, "notes_on_the_results": {"notes": ["VASP then ran HSE06 on two of the defect's structures and on the perfect cell, with the atoms held. Those are the states that were stable in r²SCAN or might become so, and the hybrid hasn't tested any other charge. The valence-band top is the perfect cell's highest level, moved by r²SCAN's step from its k-point to the true top, and the gap of 1.9 eV is HSE06's by our DFT code.", "A carrier is widely spread in the hybrid. In so small a cell its exchange with itself and the size correction then make its level too deep, so that isn't settled. In our tests such acceptors came out 0.15 to 0.35 eV deeper than measured.", "As the Fermi level rises through the gap, the defect's charge goes from 0 to −1. (0/−1) isn't settled, and came out 0.27 eV above the valence-band top and 1.68 eV below the conduction-band bottom. No positive state was found to be stable in the gap.", "Counting from the valence-band top, the study from r²SCAN's energies, in the same gap, has (0/−1) shallow, about 0.12 eV from the valence-band top by a hydrogen-like model.", "At a charge of −1, its 2 nearest O (at first 1.82 Å away) move about 0.1 Å inwards. At a charge of 0, with one unpaired electron, its 2 nearest O (at first 1.82 Å away) move by under 0.05 Å on average.", "At a charge of 0 a carrier has a wide orbital, which in so small a cell gains up to 0.17 eV too much by exchange with itself, so it may be bound that much less.", "The remaining notes are on the crystal's structure and ground state.", "The crystal's relaxation moved far from the starting structure."], "on_the_method": {"known_error": "This sort of defect wasn't checked systematically, but donors' levels deeper than 0.1 eV were 0.3 eV from measured ones on average, and anion vacancies' 0.5 eV."}}, "run_times": {"this_property": ["Our DFT code, r²SCAN single point (6 atoms, 5×5×5 k-mesh): 5 s on 4 vCPUs (Intel Xeon).", "Our DFT code, HSE06 single point with band energies (6 atoms, 175 k-points, bands at 4 k-points): 43 s on 16 vCPUs (AMD EPYC).", "Our DFT code, r²SCAN single point with band energies (6 atoms, 200 k-points, bands at 4 k-points): 5 s on 4 vCPUs (Intel Xeon).", "Our DFT code, r²SCAN DFPT Γ-point phonons, permittivity and Born charges with their ground state (6 atoms, 7×7×7 k-mesh, further k-points of its own for the field's response): 22 s on 16 vCPUs (AMD EPYC).", "pydefect, finite-size charge corrections, 6 runs: 2 to 3 s each on 4 vCPUs (AMD EPYC), summing to 16 s.", "Its runs, timed or not, include those on the perfect crystal, and the semilocal search for the defect's structures."]}}